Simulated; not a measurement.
{"formula": "In2Zr3OF12", "space_group": "R-3m", "property": "band gap under pressure", "method": {"name": "r²SCAN, from cells of slightly less and more volume with the shape and atoms relaxed, at 0 K", "program": "dft", "known_error": "In our tests of r²SCAN on nine mostly stiff crystals without moments, the gap's dE/d ln V was on average 1.0 eV from the measured one and its dE/dP 7 meV per GPa, though a soft crystal's error per GPa can be many times that."}, "notes": ["The remaining notes are on the crystal's structure and ground state.", "The gap of a halide in r²SCAN is typically 25 to 35% too narrow, by our tests."], "caution": "Some of these results are doubtful; see the notes after them.", "values": {"gap_slope_with_pressure_meV_per_GPa": null, "gap_slope_with_log_volume_eV": null, "least_direct_gap_slope_with_log_volume_eV": null, "hydrostatic_bulk_modulus_GPa": 50.9}, "structure": {"cell": {"a": 7.725, "c": 29.891}, "sites": [["In", "3a", 0, 0, 0], ["In", "3b", 0, 0, 0.5], ["In", "6c", 0, 0, 0.1453], ["Zr", "18h", 0.151, 0.849, 0.2731], ["O", "6c", 0, 0, 0.2886], ["F", "18f", 0.3509, 0, 0], ["F", "18h", 0.1116, 0.8884, 0.5947], ["F", "18h", 0.1424, 0.8576, 0.2058], ["F", "18h", 0.1657, 0.8343, 0.9253]], "relaxed_in": "r²SCAN", "starting_structure": "a guess, made by putting other elements into another crystal's structure, and relaxing or resizing it with learned potentials"}, "ground_state": {"method": "r²SCAN", "program": "dft", "energy_above_hull_meV_per_atom": 0, "band_gap_eV": 3.42, "magnetic_order": "none"}, "notes_on_the_results": {"notes": ["With 2% less and more volume (steps of 0.02 in ln V), and the shape and atoms relaxed, the pressure changes by +1.14 and −0.89 GPa, which is a bulk modulus of 50.9 GPa. Each 1% of volume changes a by 0.13% and c by 0.74%.", "The r²SCAN gap changes by −7 meV when squeezed and by −2 meV when stretched. Those make no single slope. The squeezed side alone gives a dE/d ln V of 0.36 eV and the stretched side −0.10, and neither counts as a result.", "The least direct gap changes by −11 meV when squeezed and by +3 meV when stretched. Those make no single slope. The squeezed side alone gives a dE/d ln V of 0.57 eV and the stretched side 0.17, and neither counts as a result."]}, "run_times": {"this_property": ["r²SCAN relaxation in a fixed cell, 5 runs (36 atoms, 108 k-points): from 19 s (1 step) to 43 s (6 steps) on 16 vCPUs, summing to 2.3 min.", "r²SCAN single point with band energies, 3 runs (36 atoms, 25 k-points, bands at 28 k-points): 8 to 9 s each on 16 vCPUs (AMD EPYC), summing to 25 s.", "Together these used 43 vCPU-minutes."]}}